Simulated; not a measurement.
{"formula": "Nb3SiS6", "space_group": "P6_322", "property": "band gap", "method": {"name": "HSE06, without phonons or spin–orbit coupling", "program": "dft", "known_error": "In our tests HSE06 closed several narrow gaps, of up to 0.3 eV, and an optical one of 0.75 eV. A zero can also be false where the real crystal has a lower symmetry."}, "notes": ["The calculation keeps the crystal's symmetry, so it could miss a gap that needs orbitals or charges to order, or atoms to pair."], "values": {"band_gap_eV": 0.0}, "structure": {"cell": {"a": 5.784, "c": 12.568}, "sites": [["Nb", "2a", 0, 0, 0], ["Nb", "4f", "1/3", "2/3", 0.5054], ["Si", "2c", "1/3", "2/3", 0.25], ["S", "12i", 0.0088, 0.339, 0.3747]], "relaxed_in": "r²SCAN", "starting_structure": "a guess, made by putting other elements into another crystal's structure, and relaxing or resizing it with learned potentials"}, "ground_state": {"method": "r²SCAN", "program": "dft", "energy_above_hull_meV_per_atom": 92, "band_gap_eV": 0.0, "magnetic_order": "none"}, "run_times": {"this_property": ["HSE06 single point with band energies (20 atoms, 75 k-points, bands at 8 k-points): 95 s on 16 vCPUs (AMD EPYC).", "HSE06 single point (20 atoms, 75 k-points): 31 s on 16 vCPUs (AMD EPYC).", "Together these used 34 vCPU-minutes."]}}